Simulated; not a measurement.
{"formula": "K2EuIO6", "space_group": "Fm-3m", "property": "relaxed structure and formation energy", "method": {"name": "r²SCAN", "program": "dft", "known_error": "On oxides and halides in our tests, it missed measured formation enthalpies by 0.07 eV per atom and volumes by 1% on average. Its competing phases and elements may have used any of our builds. Put on one zero, their energies agreed within 0.13 meV per atom in nine of ten, but about one magnetic run in fifty ended in another state."}, "notes": ["A learned potential took the relaxation's first steps, and DFT finished it. No distortion of lower symmetry was looked for, except any that an order of spins or orbitals brings, so the crystal may be unstable against one.", "The values with spin–orbit coupling rest on a further run, with no atom moved and the spins started along c. All the others leave it out.", "The hull is built from a list of measured and predicted phases of these elements, in the same method. Most of those were relaxed by a learned potential and then loosely by DFT, which in a few left the potential's cell as it was.", "Our list of phases has no other structure of this formula, so none was compared.", "r²SCAN puts Eu's filled 4f levels too high, which narrows the gap of a compound of divalent Eu or closes it, and its volume can be 5% too small. It also binds trivalent Eu too weakly, by about 0.6 eV for each Eu atom beyond its usual error, in our test against measurement.", "Beside the open 4f shell of trivalent Ce, Eu or Yb, the gap in r²SCAN usually opens at the 4f levels, and was 4 to 8 times too narrow in our tests on five oxides.", "r²SCAN can choose the wrong magnetic order, or give one to a crystal that really has none."], "caution": "Some of these results are doubtful; see the notes after them.", "structure": {"cell": {"a": 8.326}, "sites": [["K", "8c", 0.25, 0.25, 0.25], ["Eu", "4a", 0, 0, 0], ["I", "4b", 0.5, 0.5, 0.5], ["O", "24e", 0.2741, 0, 0]], "relaxed_in": "r²SCAN", "before_relaxation": {"source": "a guess, made by putting other elements into another crystal's structure, and relaxing or resizing it with learned potentials", "space_group": "Fm-3m", "cell": {"a": 8.319}, "sites": [["K", "8c", 0.25, 0.25, 0.25], ["Eu", "4a", 0, 0, 0], ["I", "4b", 0.5, 0.5, 0.5], ["O", "24e", 0.2744, 0, 0]]}}, "values": {"formation_energy_eV_per_atom": -1.696, "energy_above_hull_meV_per_atom": 0, "cohesive_energy_eV_per_atom": 3.91, "band_gap_eV": 0.19, "gap_is_direct": false, "least_direct_gap_eV": 0.39, "density_g_per_cm3": 5.21, "volume_Å3_per_atom": 14.43, "magnetic_order": "ferromagnetic", "kind_of_order_is_decided_in_this_method": false, "net_moment_μB_per_formula_unit": 6.0, "formation_energy_with_spin_orbit_eV_per_atom": -1.695, "band_gap_with_spin_orbit_eV": 0.22, "dimensions_of_bonding": 3, "is_polar": false, "nearest_neighbours_Å": {"I–O": 1.88, "Eu–O": 2.28, "K–O": 2.95}, "neighbours": {"K": "12 O at 2.95 Å [KO₁₂ cuboctahedron]", "Eu": "6 O at 2.28 Å [EuO₆ octahedron]", "I": "6 O at 1.88 Å [IO₆ octahedron]", "O": "1 I at 1.88 Å, 1 Eu at 2.28 Å and 4 K at 2.95 Å"}, "shortest_distances_of_other_pairs_Å": {"K–Eu": 3.61}, "lowest_mixture_of_other_formulas": [{"formula": "K3IO5", "space_group": "P3_121", "share_of_atoms": 0.6, "formation_energy_eV_per_atom": -1.256, "structure_is_by_analogy": true}, {"formula": "Eu2IO6", "space_group": "P2_12_12_1", "share_of_atoms": 0.225, "formation_energy_eV_per_atom": -2.028, "structure_is_by_analogy": true}, {"formula": "Eu6IO12", "space_group": "R-3", "share_of_atoms": 0.158, "formation_energy_eV_per_atom": -2.661, "structure_is_by_analogy": true}, {"formula": "O2", "space_group": "C2/m", "share_of_atoms": 0.017, "formation_energy_eV_per_atom": -0.028, "structure_is_from": "the Materials Project"}], "energy_above_that_mixture_meV_per_atom": -65}, "notes_on_the_results": {"notes": ["Through its 6 O, Eu shares corners with 6 I. Through its 6 O, I shares corners with 6 Eu. That count leaves out K.", "The formation energy is relative to bcc K, distorted bcc Eu (antiferromagnetic in r²SCAN), solid I₂ and O₂ molecules.", "The relaxed crystal is itself among the listed phases, one built by analogy with a form of K₂LaIO₆.", "Its Eu has a moment of about 6 μB, which marks it as trivalent, or nearly so. The real trivalent ion has no moment in its ground state, since its orbital moment, which is left out here, cancels its spin. r²SCAN also puts its one empty majority-spin 4f level at or just above the Fermi level, which closes any real gap or makes it far too narrow.", "The magnetic order is undecided, since the lowest states are too close to rank with confidence.", "Both edges of the gap belong to the majority spin. The least direct gap within one spin lies at L.", "Spin–orbit coupling changes the gap by at most a third, and on average narrows the direct gaps by under a third of the least one, so the bands are taken not to be inverted by it."]}, "run_times": {"relaxation_and_ground_state": ["The learned potential PET-OMat, first guess at the structure, which DFT may not use (10 atoms): 8 s on 4 vCPUs (AMD EPYC).", "r²SCAN single point, 8 runs (spin-polarised): from 17 s (10 atoms, 5×5×5 k-mesh, light settings) to 49 s (10 atoms, 9×9×9 k-mesh) on 4 vCPUs (Intel Xeon), summing to 3.8 min.", "r²SCAN single point, 2 runs (20 atoms, spin-polarised): 16 s (108 k-points, light settings) and 91 s (338 k-points) on 16 vCPUs (Intel Xeon).", "r²SCAN relaxation, 2 runs (spin-polarised): 37 s (10 atoms, 7×7×7 k-mesh, 5 steps) and 2.2 min (20 atoms, 196 k-points, 4 steps) on 16 vCPUs (Intel Xeon).", "r²SCAN single point, 2 runs (10 atoms, spin-polarised, light settings): 10 s (5×5×5 k-mesh) and 20 s (6×6×6 k-mesh) on 4 vCPUs (Intel Xeon).", "r²SCAN single point, 3 runs (20 atoms, spin-polarised): from 15 s (108 k-points, light settings) to 41 s (160 k-points) on 16 vCPUs (Intel Xeon), summing to 76 s.", "r²SCAN relaxation, 2 runs (10 atoms, spin-polarised): 13 s (7×7×7 k-mesh, 2 steps) and 27 s (5×5×5 k-mesh, 7 steps) on 16 vCPUs (Intel Xeon).", "r²SCAN single point with band energies, 2 runs (10 atoms, 7×7×7 k-mesh, spin-polarised): 10 s (bands at 27 k-points) and 25 s (bands at 104 k-points) on 16 vCPUs (Intel Xeon).", "r²SCAN single point with band energies, 2 runs (10 atoms, spin-polarised): 22 s (108 k-points, bands at 15 k-points) and 30 s (7×7×7 k-mesh, bands at 7 k-points) on 4 vCPUs (Intel Xeon).", "r²SCAN+SOC single point with band energies, 2 runs (10 atoms, 108 k-points): 27 s (with a search for the band edges over many further k-points) and 51 s (bands at 15 k-points) on 16 vCPUs (Intel Xeon).", "Together these used 2.6 vCPU-hours."]}}